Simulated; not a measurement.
{"formula": "RaGa2GeS6", "space_group": "P1", "property": "refractive index and optical absorption", "method": {"name": "r²SCAN by independent particles, moved to HSE06's gap, without excitons, local fields, phonons or spin–orbit coupling", "program": "dft", "known_error": "In our tests on 54 crystals with direct gaps over 1.2 eV, it missed the refractive index measured below the gap by 3% on average, while Abbe numbers were about a quarter too high, and absorption near the edge was often only half the measured."}, "notes": ["The onsets share the error of HSE06's gap. In our tests on 150 semiconductors to which it gave 1 to 4 eV, HSE06 missed the measured gap by 0.3 eV on average, and was up to about 1 eV too narrow in ionic ones.", "The remaining notes are on the crystal's structure and ground state.", "Nearly all the compounds of Ra from which the hull is built are copies of like elements' compounds, so a missing competing phase is likelier than usual.", "The gap in r²SCAN is typically 20 to 30% too narrow, by our tests."], "structure": {"cell": {"a": 6.303, "b": 6.331, "c": 6.426, "alpha": 99.79, "beta": 102, "gamma": 99.52}, "sites": [["Ra", "1a", 0, 0, 0], ["Ga", "1a", 0.2059, 0.4794, 0.5968], ["Ga", "1a", 0.4659, 0.6181, 0.1842], ["Ge", "1a", 0.6199, 0.1968, 0.4569], ["S", "1a", 0.1346, 0.566, 0.2667], ["S", "1a", 0.3003, 0.1433, 0.5515], ["S", "1a", 0.4296, 0.7447, 0.8718], ["S", "1a", 0.5703, 0.2862, 0.1343], ["S", "1a", 0.7455, 0.8862, 0.4226], ["S", "1a", 0.8865, 0.4208, 0.7223]], "relaxed_in": "r²SCAN", "starting_structure": "a guess, made by putting other elements into another crystal's structure, with its cell estimated from like compounds, by learned potentials and a fit to DFT's volumes"}, "values": {"refractive_index_at_long_wavelengths": 2.3, "electronic_permittivity": 5.29, "refractive_index_at_589_nm": 2.4, "refractive_index_at_589_nm_by_polarisation": {"at 30° from b": 2.38, "at 33° from a": 2.38, "at 57° from a": 2.43}, "birefringence_at_long_wavelengths": 0.043, "birefringence_at_589_nm": 0.053, "abbe_number": 18, "onset_of_direct_absorption_at_1_per_μm_eV": 3.89, "onset_above_band_gap_eV": 0.07, "onset_of_direct_absorption_at_10_per_μm_eV": 4.05, "direct_absorption_at_589_nm_per_μm": 0, "efficiency_of_an_ideal_solar_cell_0.5_μm_thick_by_direct_absorption_percent": 0.1}, "ground_state": {"method": "r²SCAN", "program": "dft", "energy_above_hull_meV_per_atom": 0, "magnetic_order": "none"}, "notes_on_the_results": {"notes": ["Every transition is moved up by 0.58 eV, which makes the least direct gap 3.82 eV, as in HSE06. That is also its band gap.", "The transition across r²SCAN's least direct gap, at Γ, is allowed: its Kane energy 2|p|²/m is 2.69 eV, as a mean over polarisations.", "Some polarisation reaches 1 per μm at 3.83 eV, and at 4.00 eV all of them do, a spread of 0.17 eV. The first polarisation lies at 34° from b and the last at 21° from c, 84° apart.", "Up to 11 eV, the mean ε₂, smoothed by 0.1 eV, has a peak of 9.9 at 7.2 eV."]}, "run_times": {"this_property": ["HSE06 single point with band energies (10 atoms, 3×3×3 k-mesh, bands at 11 k-points): 20 s on 16 vCPUs (Intel Xeon).", "r²SCAN single point with independent-particle optics, 2 runs (10 atoms, 96 k-points): 26 s (1 k-point for the optics, 26 empty bands) and 5.4 min (50 empty bands, k·p interpolation between the k-points) on 4 vCPUs (AMD EPYC).", "Together these used 29 vCPU-minutes."]}}